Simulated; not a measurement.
{"material": "amorphous Ge₄₀As₁₀Te₄₃S₇", "nominal_atomic_percent": {"As": 10.0, "Ge": 40.0, "S": 7.0, "Te": 43.0}, "how_its_cells_were_made": "A learned potential (a NEP) cooled 6 melts of about 100 atoms (starting temperature 1200 K) at 0.7 K/ps, under 0.3 GPa, and another, PET-MAD, annealed them. VASP, in r²SCAN+rVV10 without spin, then relaxed each glass's atoms and volume at 0 K. The melts were cooled under a load, which was chosen to bring six trial glasses near their measured densities. So fast a quench leaves more disorder than a real glass has, and the composition may really crystallise or unmix.", "cells": 6, "density": {"method": "The volume that VASP's r²SCAN+rVV10 gave after the learned potential's quench.", "known_error": "It was about 4% under the measured density in 32 chalcogenide glasses and films.", "g_per_cm3": 5.17}, "thermal_conductivity": {"method": "Calculated by the harmonic theory of Allen and Feldman, in r²SCAN+rVV10 without spin, by our plane-wave PAW DFT code. That relaxed each cell's atoms again at its volume, to 0.003 eV/Å, and found its force constants by perturbation theory, at 300 eV and Γ. They were interpolated to 4×4×4 wavevectors, with the long-ranged forces of the Born charges. Those forces are left out in cells 1, 4, 5 and 6, where the filled and empty levels at that k-point, which may be a defect's, lie within 0.5 eV, and the levels there are smeared by 0.05 eV. A mode's diffusivity sums its couplings to the others by the heat flux, and we gave that sum's delta function a Gaussian's standard deviation of 0.36 to 0.37 meV, which is four spacings of the lower half of the modes. The modes have Bose–Einstein statistics, and the structure is frozen at every temperature. Anharmonicity, the long free paths of sound waves, any electrons' heat and a film's interfaces are left out.", "known_error": "It usually reads low, and it failed its check on changes. For about 35 chalcogenide glasses and films at room temperature, it gave a median of about 0.75 of the measured value, and 0.6 to 1.15 for eight in ten. Most bulk selenides read about 0.7, as did Ge₂Sb₂Te₅, the best-measured film, while one laboratory's films and two Te-rich glasses mostly read high. It followed the changes among bulk Ge–Ga–Se glasses, but among like tellurides it did worse than assuming none. Other temperatures are unchecked, and many such glasses soften or crystallise below 600 K.", "numerical_tests": "In tests on about ten chalcogenide cells, another k-point moved the value at 300 K by up to 4%, and the recommended 500 eV by about 1% at most. Leaving out the Born charges' forces lowered it by 2 to 6%. VASP's force constants, with our own sum, gave 7% more in one cell. Twice the atoms moved GeSe₂'s by −1 ± 3%.", "at_300_k_w_per_m_k": 0.15, "its_standard_error_over_the_cells": 0.004, "by_cell_at_300_k_w_per_m_k": {"1": 0.135, "2": 0.155, "3": 0.145, "4": 0.152, "5": 0.161, "6": 0.155}, "thermal_diffusivity_at_300_k_mm2_per_s": 0.114, "by_temperature_w_per_m_k": {"100 K": 0.139, "150 K": 0.146, "200 K": 0.148, "250 K": 0.15, "300 K": 0.15, "400 K": 0.151, "500 K": 0.152, "600 K": 0.152}}, "minimum_thermal_conductivity": {"method": "Cahill and Pohl's formula, for comparison, with the speeds of sound from Voigt's averages of VASP's r²SCAN+rVV10 elastic constants. For those a learned potential proposed how the ions follow a strain.", "known_error": "It reads high. For about 35 chalcogenides, the value at 300 K was a median 1.3 times the measured one, and 1.1 to 2.1 for eight in ten. Such cells' Young's moduli average about 14% under the measured ones, so the speeds are probably a little low.", "longitudinal_and_transverse_speeds_km_per_s": [2.56, 1.43], "at_300_k_w_per_m_k": 0.31, "at_high_temperature_w_per_m_k": 0.31}, "thermodynamics": {"method": "Our harmonic sums over the same r²SCAN+rVV10 modes of our DFT code, at constant volume.", "known_error": "They weren't checked against measurements. They leave out anharmonicity, expansion, the glass transition and the configurational entropy.", "heat_capacity_j_per_g_k": {"100 K": 0.196, "150 K": 0.228, "200 K": 0.243, "250 K": 0.251, "300 K": 0.255, "400 K": 0.26, "500 K": 0.262, "600 K": 0.263}, "vibrational_entropy_at_300_k_j_per_k_and_mole_of_atoms": 42.9, "zero_point_energy_mev_per_atom": 24.1}, "vibrations": {"method": "Our sums over the same harmonic r²SCAN+rVV10 modes and Allen–Feldman diffusivities of our DFT code, with the cells pooled. A participation ratio is 1 where all atoms share a mode's energy equally.", "known_error": "They weren't checked against measurements. In four cells of various glasses, VASP's wavenumbers agreed within about 5 cm⁻¹ (root mean square). So small a cell describes the lowest band poorly, and overstates a localised mode's participation ratio.", "columns": ["per cent of the modes", "their mean diffusivity in mm²/s", "per cent of the conductivity at 300 K", "their mean participation ratio at Γ", "per cent of the infrared intensity at Γ, by the Born charges of cells 2 and 3"], "by_wavenumber_per_cm": {"0 to 20": [1.7, 0.621, 9.8, 0.25, 0.7], "20 to 40": [8.7, 0.301, 24.0, 0.39, 1.8], "40 to 60": [12.6, 0.214, 24.6, 0.42, 4.0], "60 to 80": [13.5, 0.157, 19.2, 0.45, 5.5], "80 to 100": [10.1, 0.105, 9.6, 0.4, 5.3], "100 to 120": [6.4, 0.061, 3.5, 0.26, 6.6], "120 to 140": [5.8, 0.044, 2.3, 0.21, 5.3], "140 to 160": [6.2, 0.03, 1.7, 0.16, 8.9], "160 to 180": [6.5, 0.026, 1.5, 0.14, 8.0], "180 to 200": [5.8, 0.023, 1.2, 0.12, 6.3], "200 to 220": [7.3, 0.023, 1.4, 0.14, 9.2], "220 to 240": [6.1, 0.019, 1.0, 0.1, 7.8], "240 to 260": [3.8, 0.01, 0.3, 0.07, 4.8], "260 to 280": [1.6, 0.003, 0.0, 0.04, 4.7], "280 to 300": [0.6, 0.004, 0.0, 0.02, 6.1], "300 to 320": [0.4, 0.002, 0.0, 0.02, 3.6], "320 to 340": [0.8, 0.001, 0.0, 0.02, 1.4], "340 to 360": [1.2, 0.005, 0.0, 0.03, 7.5], "360 to 380": [0.6, 0.001, 0.0, 0.02, 0.5], "380 to 400": [0.2, 0.001, 0.0, 0.02, 2.0]}}, "run_times": ["r²SCAN+rVV10 relaxation, perturbation theory and Allen–Feldman sums in our DFT code, 4 runs (100 atoms): 683 to 1,063 s each on 16 vCPUs (AMD EPYC).", "r²SCAN+rVV10 relaxation, perturbation theory with a field and Allen–Feldman sums in our DFT code, 2 runs (100 atoms): 1,055 to 1,063 s each on 16 vCPUs (AMD EPYC)."]}